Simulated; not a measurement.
{"material": "amorphous SiO₂/largely crystalline HfO₂ with an oxide layer of 75% Zr and 25% Sr", "family": "dipole layers between amorphous silica and largely crystalline hafnia", "design": {"dopant": "Sr", "codopant": "Zr", "share": 75}, "added_cations_1e14_per_cm2": {"Sr": 1.81, "Zr": 5.44}, "method": "Learned potentials made this structure. NEP89 quenched the two films, and PET-MAD relaxed them, and then, with every mass set to 25 u, melted the middle of the stack at 5000 K, held it at 3200 K for 4.5 ps, cooled it to 1400 K in 9 ps and then to 100 K, and relaxed it. r²SCAN at 500 eV (PAW, Γ point, dipole correction) then relaxed it for up to 12 steps, towards 0.12 eV/Å. Atoms tagged 0 stayed where the potentials put them, and those tagged 2 moved as one body. The undoped stacks' and crystalline oxides' values were calculated beforehand in the DFT code, with the same PAW files. A threshold shift is the vacuum step of a blank, which is the same stack with a layer of HfO₂, less this stack's.", "check_against_measurements": "This method missed its check: for six elements, differences between mean shifts were 0.32 V off, where 0.25 was allowed and predicting no change gives 0.44. That supports a large change's direction, and not its size. The other quantities are unchecked. Measured with Sr alone, in other stacks: the most negative of five caps of unknown dose (Kirsch et al., Applied Physics Letters, 2008), whose shifts were 0.25 to 0.6 V in size (Sivasubramani et al., VLSI Symposium 2007). No measured shift was compared for Zr.", "limits": "There is no silicon channel, gate metal or fixed charge, and the layer was put at the interface by hand. The potentials have no explicit long-range electrostatics. PET-MAD's energies favour large dipoles more than r²SCAN's do, so it probably exaggerates differences between layers. The slab's free faces can set its gap. The melt's height is fixed by an assumed volume for each oxide, which the added thickness mostly repeats.", "note": "This is one small glass. Its step scatters from glass to glass by 0.6 to 1.2 V, depending on the layer, so only the mean of many is a prediction. A state's shares are as the DFT code divides it among the atoms, and another division would give other shares.", "zero_of_the_shifts": "The blank only adds HfO₂ to HfO₂, which should shift nothing, yet its vacuum step lies 0.26 ± 0.05 V from that of the stack with no layer, for an unknown cause. So the zero of these shifts is unsure by about that much, and those from the blank were mostly more negative than the measured ones.", "threshold_shift_of_all_cells_V": {"mean": -0.429, "standard_error": 0.064, "cells": 127, "mean_from_the_stack_with_no_layer": -0.161}, "r2SCAN": {"vacuum_step_hafnia_less_silica_eV": -1.579, "slab_gap_eV": 3.607, "highest_filled_state_shares": {"O": 0.95, "Si": 0.04, "Hf": 0.0, "Zr": 0.0, "Sr": 0.01}, "lowest_empty_state_shares": {"O": 0.4, "Si": 0.0, "Hf": 0.6, "Zr": 0.0, "Sr": 0.0}, "threshold_shift_V": -0.11, "largest_force_left_eV_per_angstrom": 0.094, "dopants": {"Sr": {"effective_coordination_number": 4.51, "oxygen_bond_angstrom": 2.553, "share_of_its_oxygens_on_Si": 0.6, "share_of_its_oxygens_on_Hf": 0.5}, "Zr": {"effective_coordination_number": 5.8, "oxygen_bond_angstrom": 2.111, "share_of_its_oxygens_on_Si": 0.21, "share_of_its_oxygens_on_Hf": 0.75}}, "Si_O_Si_bridges": 44, "oxygens_on_one_Si": 8, "O_O_bonds": 0}, "structure_from_the_learned_potentials": {"cell_angstrom": [10.5, 10.5, 29.0], "elements": "O O O O O O O O O Si O O Si Si O Si Si Si O O O O O O O Si O O O O O Si O O O O O O O O O O Si Si Si O Si O O O Si O O O Si Si O O Si Si Si O Si O Si Si O O Si O Si Si O Hf O O O O O O O Hf Hf O O O Hf Hf O Hf O O O Hf Hf O Hf O O O Hf O O O O O O Hf O O O O Hf O O Hf O Hf Hf O O O O Hf O Hf O O O O O Hf O Hf Hf O Hf Hf O Hf O Hf O O O O O O O Zr O Sr Zr O Zr O Zr O Zr Sr O O O O Zr O", "tags": "1001000100101011101011011101100011011110001100100000001011101111101100002221211212211121211222111111121212112122211111221221121112222212212221221111111111111111111111", "positions_angstrom": [[4.234, 2.9, 8.325], [7.977, 2.748, 6.798], [0.426, 9.484, 7.38], [10.313, 7.744, 14.616], [2.584, 2.646, 5.67], [4.185, 0.449, 6.131], [9.515, 9.741, 5.193], [1.828, 5.995, 9.915], [2.039, 4.202, 7.696], [7.746, 1.691, 7.993], [0.944, 0.656, 11.24], [6.371, 1.012, 7.536], [3.122, 1.843, 9.02], [0.568, 9.525, 5.753], [6.21, 0.304, 18.162], [5.072, 4.198, 9.01], [2.071, 7.072, 11.119], [9.56, 9.828, 8.168], [6.103, 0.454, 10.139], [1.297, 8.131, 5.256], [8.319, 4.552, 12.325], [3.71, 0.444, 9.66], [8.597, 4.931, 5.556], [8.426, 6.068, 10.132], [7.586, 2.33, 9.467], [1.388, 2.234, 11.503], [0.085, 3.268, 6.168], [8.804, 7.061, 12.536], [10.366, 9.129, 12.383], [8.351, 9.051, 7.412], [9.152, 0.88, 7.998], [5.559, 10.349, 6.789], [2.31, 2.593, 12.726], [1.726, 8.596, 10.662], [2.138, 6.81, 7.432], [2.164, 2.599, 10.082], [9.887, 9.52, 9.742], [5.317, 3.336, 10.409], [1.035, 6.737, 12.383], [9.245, 4.48, 8.14], [2.243, 1.184, 7.822], [7.773, 6.522, 7.507], [7.929, 5.998, 11.683], [6.068, 9.524, 14.024], [9.147, 3.828, 6.632], [1.614, 5.299, 5.373], [5.114, 7.571, 11.697], [8.038, 7.598, 5.17], [1.598, 0.23, 5.42], [6.657, 4.666, 8.767], [1.607, 3.85, 6.178], [4.051, 5.562, 8.69], [10.165, 6.702, 6.536], [6.602, 9.758, 5.649], [6.361, 2.043, 10.505], [1.216, 6.734, 6.097], [10.457, 3.077, 11.71], [5.875, 3.572, 14.583], [4.99, 9.938, 9.552], [2.69, 1.112, 6.253], [10.246, 7.622, 13.009], [3.601, 6.871, 11.744], [0.487, 9.652, 10.952], [5.011, 8.582, 10.443], [9.489, 3.546, 12.945], [8.066, 5.465, 8.688], [6.33, 6.455, 11.661], [6.666, 2.022, 12.044], [8.619, 6.443, 6.134], [5.19, 9.317, 8.021], [2.451, 5.576, 8.444], [8.099, 9.102, 5.8], [5.598, 3.917, 22.012], [4.128, 7.417, 23.4], [2.832, 2.17, 23.774], [9.2, 9.146, 19.986], [5.275, 9.167, 23.825], [8.641, 3.558, 18.834], [3.607, 9.135, 16.47], [8.127, 3.918, 21.822], [5.97, 7.978, 18.166], [6.714, 5.667, 22.303], [1.464, 2.17, 22.3], [3.891, 9.175, 19.833], [1.178, 5.693, 20.098], [3.56, 4.174, 17.88], [1.465, 9.169, 22.297], [10.476, 3.909, 16.187], [0.026, 2.167, 23.826], [4.985, 0.531, 19.832], [0.605, 2.125, 20.276], [2.833, 9.172, 23.772], [2.832, 5.673, 23.773], [4.128, 0.417, 23.402], [10.291, 3.967, 19.901], [3.752, 2.275, 19.68], [4.926, 3.871, 19.738], [6.257, 5.839, 16.881], [3.938, 5.634, 19.907], [6.905, 1.304, 16.02], [4.94, 7.422, 19.832], [2.878, 7.419, 21.815], [1.162, 5.723, 16.487], [5.273, 5.666, 23.825], [6.424, 9.221, 20.25], [8.082, 5.67, 23.779], [8.737, 0.636, 18.706], [7.736, 9.214, 18.524], [0.348, 3.919, 22.013], [8.594, 7.291, 18.408], [0.349, 7.419, 22.012], [0.026, 9.169, 23.825], [9.379, 7.418, 23.405], [3.661, 0.449, 18.117], [6.269, 2.138, 20.214], [7.675, 2.03, 17.782], [3.476, 7.261, 18.104], [4.889, 7.421, 16.484], [4.127, 3.916, 23.403], [8.128, 0.418, 21.82], [4.214, 2.19, 16.408], [8.084, 2.17, 23.78], [8.13, 7.417, 21.821], [2.52, 9.223, 18.338], [6.431, 5.696, 20.061], [6.715, 2.169, 22.305], [9.201, 5.653, 20.028], [9.235, 2.4, 16.551], [4.043, 5.812, 15.542], [2.878, 0.419, 21.816], [5.6, 0.419, 22.013], [9.381, 0.417, 23.404], [0.349, 0.418, 22.009], [1.463, 5.67, 22.299], [2.195, 5.654, 18.29], [5.275, 2.168, 23.83], [6.716, 9.168, 22.302], [10.465, 0.29, 19.731], [5.602, 7.418, 22.012], [9.378, 3.918, 23.406], [8.084, 9.171, 23.778], [10.152, 7.41, 19.904], [2.875, 3.919, 21.818], [0.025, 5.669, 23.827], [8.767, 2.304, 13.715], [0.794, 7.634, 18.156], [1.17, 0.358, 18.108], [10.37, 4.277, 14.144], [1.227, 9.156, 20.162], [4.971, 0.314, 16.406], [6.201, 3.62, 18.047], [2.363, 4.606, 13.865], [2.558, 2.249, 17.702], [6.021, 8.83, 15.518], [6.75, 1.892, 13.958], [5.377, 8.444, 13.033], [7.694, 5.385, 18.435], [0.951, 3.824, 18.262], [5.111, 4.225, 16.253], [9.459, 0.184, 15.022], [8.951, 9.07, 16.769], [1.631, 2.772, 16.005], [9.058, 5.417, 16.729], [5.122, 0.368, 14.275], [9.934, 7.246, 16.584], [7.483, 10.188, 13.705]]}, "structure_after_r2SCAN": {"cell_angstrom": [10.5, 10.5, 29.0], "elements": "O O O O O O O O O Si O O Si Si O Si Si Si O O O O O O O Si O O O O O Si O O O O O O O O O O Si Si Si O Si O O O Si O O O Si Si O O Si Si Si O Si O Si Si O O Si O Si Si O Hf O O O O O O O Hf Hf O O O Hf Hf O Hf O O O Hf Hf O Hf O O O Hf O O O O O O Hf O O O O Hf O O Hf O Hf Hf O O O O Hf O Hf O O O O O Hf O Hf Hf O Hf Hf O Hf O Hf O O O O O O O Zr O Sr Zr O Zr O Zr O Zr Sr O O O O Zr O", "tags": "1001000100101011101011011101100011011110001100100000001011101111101100002221211212211121211222111111121212112122211111221221121112222212212221221111111111111111111111", "positions_angstrom": [[4.232, 2.898, 8.334], [7.977, 2.748, 6.798], [0.426, 9.484, 7.38], [10.338, 7.649, 14.551], [2.584, 2.646, 5.67], [4.185, 0.449, 6.131], [9.515, 9.741, 5.193], [1.808, 5.963, 9.903], [2.039, 4.202, 7.696], [7.746, 1.691, 7.993], [0.973, 0.614, 11.255], [6.371, 1.012, 7.536], [3.121, 1.836, 9.023], [0.568, 9.525, 5.753], [6.138, 0.066, 18.055], [5.074, 4.195, 9.012], [2.058, 7.051, 11.087], [9.56, 9.828, 8.168], [6.105, 0.428, 10.122], [1.297, 8.131, 5.256], [8.257, 4.464, 12.253], [3.706, 0.436, 9.66], [8.597, 4.931, 5.556], [8.45, 6.064, 10.122], [7.576, 2.325, 9.466], [1.356, 2.217, 11.484], [0.085, 3.268, 6.168], [8.767, 6.977, 12.534], [10.339, 9.067, 12.343], [8.351, 9.051, 7.412], [9.152, 0.88, 7.998], [5.559, 10.349, 6.789], [2.213, 2.638, 12.732], [1.718, 8.569, 10.633], [2.138, 6.81, 7.432], [2.159, 2.584, 10.08], [9.879, 9.509, 9.737], [5.319, 3.334, 10.412], [1.004, 6.685, 12.325], [9.245, 4.48, 8.14], [2.243, 1.184, 7.822], [7.773, 6.522, 7.507], [7.899, 5.929, 11.647], [6.118, 9.396, 13.979], [9.147, 3.828, 6.632], [1.614, 5.299, 5.373], [5.108, 7.501, 11.636], [8.038, 7.598, 5.17], [1.598, 0.23, 5.42], [6.657, 4.666, 8.767], [1.607, 3.85, 6.178], [4.051, 5.562, 8.69], [10.165, 6.702, 6.536], [6.602, 9.758, 5.649], [6.346, 2.023, 10.49], [1.216, 6.734, 6.097], [10.389, 3.001, 11.613], [5.89, 3.446, 14.498], [4.979, 9.923, 9.55], [2.69, 1.112, 6.253], [10.214, 7.56, 12.952], [3.579, 6.842, 11.718], [0.484, 9.628, 10.938], [4.993, 8.552, 10.421], [9.433, 3.455, 12.856], [8.066, 5.465, 8.688], [6.299, 6.362, 11.57], [6.644, 1.967, 12.025], [8.619, 6.443, 6.134], [5.19, 9.317, 8.021], [2.451, 5.576, 8.444], [8.099, 9.102, 5.8], [5.689, 3.704, 21.846], [4.22, 7.205, 23.233], [2.924, 1.958, 23.608], [9.212, 8.936, 19.83], [5.366, 8.954, 23.659], [8.574, 3.371, 18.746], [3.576, 8.946, 16.346], [8.219, 3.706, 21.656], [5.958, 7.75, 18.046], [6.806, 5.454, 22.137], [1.555, 1.958, 22.134], [3.908, 8.975, 19.675], [1.187, 5.484, 19.947], [3.462, 3.965, 17.742], [1.556, 8.956, 22.131], [10.374, 3.686, 16.062], [0.117, 1.954, 23.66], [4.935, 0.33, 19.718], [0.628, 1.92, 20.098], [2.925, 8.959, 23.606], [2.923, 5.461, 23.607], [4.219, 0.204, 23.236], [10.255, 3.762, 19.773], [3.769, 2.067, 19.595], [4.907, 3.676, 19.648], [6.223, 5.647, 16.732], [3.96, 5.427, 19.784], [6.774, 1.196, 15.992], [4.943, 7.205, 19.716], [2.97, 7.206, 21.649], [1.142, 5.488, 16.274], [5.364, 5.454, 23.659], [6.457, 8.989, 20.117], [8.174, 5.457, 23.613], [8.708, 0.43, 18.579], [7.712, 9.012, 18.39], [0.439, 3.707, 21.847], [8.569, 7.099, 18.28], [0.44, 7.207, 21.846], [0.118, 8.956, 23.659], [9.47, 7.206, 23.239], [3.59, 0.276, 18.0], [6.335, 1.91, 20.031], [7.564, 1.838, 17.77], [3.453, 7.048, 17.976], [4.869, 7.24, 16.37], [4.218, 3.704, 23.237], [8.22, 0.206, 21.654], [4.102, 2.016, 16.262], [8.176, 1.958, 23.614], [8.221, 7.205, 21.655], [2.512, 9.017, 18.192], [6.453, 5.501, 19.95], [6.807, 1.956, 22.139], [9.194, 5.454, 19.887], [9.086, 2.248, 16.47], [3.994, 5.648, 15.434], [2.969, 0.207, 21.65], [5.691, 0.206, 21.847], [9.472, 0.205, 23.237], [0.441, 0.206, 21.843], [1.555, 5.458, 22.133], [2.12, 5.463, 18.073], [5.366, 1.955, 23.663], [6.807, 8.956, 22.136], [10.451, 0.078, 19.577], [5.693, 7.205, 21.846], [9.469, 3.706, 23.24], [8.175, 8.959, 23.612], [10.14, 7.196, 19.779], [2.967, 3.706, 21.652], [0.117, 5.456, 23.661], [8.77, 2.191, 13.645], [0.771, 7.402, 18.0], [1.103, 0.104, 17.944], [10.297, 4.202, 14.046], [1.244, 8.944, 20.012], [4.908, 0.157, 16.294], [6.122, 3.461, 17.937], [2.244, 4.721, 13.799], [2.464, 2.053, 17.552], [6.011, 8.698, 15.464], [6.767, 1.76, 13.926], [5.442, 8.32, 12.981], [7.658, 5.198, 18.284], [0.848, 3.664, 18.094], [5.05, 4.041, 16.134], [9.567, 0.088, 14.991], [8.919, 8.889, 16.638], [1.421, 2.396, 15.913], [9.023, 5.234, 16.623], [5.14, 0.222, 14.168], [9.878, 7.079, 16.472], [7.541, 10.068, 13.71]]}, "run_times": ["melt and quench of 2 cells with the learned potential PET-MAD, 64 runs (166 atoms): 2,000 to 5,212 s each on 4 vCPUs (AMD EPYC, Intel Xeon).", "r²SCAN relaxation, 128 runs (166 atoms): 101 to 847 s each on 16 vCPUs (AMD EPYC, Intel Xeon).", "HSE06 single point, 4 runs (166 atoms): 490 to 643 s each on 16 vCPUs (AMD EPYC)."]}